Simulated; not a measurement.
{"formula": "Ba2Ag2In3", "space_group": "C2/m", "property": "electric field gradients and quadrupole couplings", "method": {"name": "r²SCAN", "program": "dft", "known_error": "In our tests on 74 crystals, 83 quadrupole couplings of various elements lay typically 10% from the measured ones, and within 25% four times in five, though small ones can be far off."}, "notes": ["The gradients are for atoms at rest. Vzz is the tensor's principal value of largest size. A coupling is the size of eQVzz/h, for the isotope's tabulated quadrupole moment Q (Stone, IAEA, INDC(NDS)-0833, 2021). A site's number counts its element's sites in the structure's order.", "Spin–orbit coupling is left out, which can move the gradients at and beside In. In our tests it moved some heavy elements' by next to nothing, and Bi's in Bi₂Se₃ by over half."], "caution": "Some of these results are doubtful; see the notes after them.", "values": {"sites": {"Ba": {"Vzz_1e21_V_per_m2": 11.4, "asymmetry": 0.91, "isotope": "137Ba", "quadrupole_coupling_size_MHz": 65.0, "highest_NQR_line_MHz": 36.7}, "Ag": {"Vzz_1e21_V_per_m2": 8.13, "asymmetry": 0.1}, "In1": {"Vzz_1e21_V_per_m2": 6.91, "asymmetry": 0.54, "Vzz_axis": "towards a neighbouring In", "isotope": "115In", "quadrupole_coupling_size_MHz": 129, "highest_NQR_line_MHz": 21.0}, "In2": {"Vzz_1e21_V_per_m2": 4.2, "asymmetry": 0.01, "Vzz_axis": "at 76° to its shortest bond (to Ag)", "isotope": "115In", "quadrupole_coupling_size_MHz": 78.5, "highest_NQR_line_MHz": 13.1}}}, "structure": {"cell": {"a": 12.328, "b": 4.695, "c": 8.444, "beta": 122.01}, "sites": [["Ba", "4i", 0.3702, 0, 0.238], ["Ag", "4i", 0.3671, 0, 0.804], ["In", "2a", 0, 0, 0], ["In", "4i", 0.1467, 0, 0.4375]], "relaxed_in": "r²SCAN", "starting_structure": "a calculated one from the Alexandria database"}, "ground_state": {"method": "r²SCAN", "program": "dft", "energy_above_hull_meV_per_atom": 91, "magnetic_order": "none"}, "notes_on_the_results": {"notes": ["By Löwdin's projections, In1's p orbital along the axis of Vzz holds 0.70 electrons, and the two across it 0.90 each on average; In2's p orbital along the axis of Vzz holds 0.69 electrons, and the two across it 0.75 each on average. These counts move charge from anions to cations, so they compare only between sites with like neighbours, and to about 0.03 electron. In our tests an imbalance of under 0.2 electron followed the gradient poorly.", "At Ba and Ag, a coarser mesh of k-points may change the gradient by up to a quarter, or by 0.04 × 10²¹ V/m² where it is small.", "Where the asymmetry is near 1, Vzz's sign and axis say little."]}, "run_times": {"this_property": ["r²SCAN single point with electric field gradients, 2 runs (7 atoms): 14 s (980 k-points) and 28 s (1,920 k-points) on 16 vCPUs (AMD EPYC).", "r²SCAN single point (7 atoms, 450 k-points): 11 s on 16 vCPUs (AMD EPYC).", "Together these used 14 vCPU-minutes."]}}